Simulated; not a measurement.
{"formula": "Ca5(AsO4)3(O2)", "space_group": "P6_3/m", "property": "electric field gradients and quadrupole couplings", "method": {"name": "r²SCAN", "program": "dft", "known_error": "In our tests on 74 crystals, none a known magnet or with a U, 83 quadrupole couplings lay typically 10% from the measured ones, but small ones can be far off, and in four salts with nearly degenerate d orbitals Fe's Mössbauer splittings were mostly 1.6 to 3 times too large."}, "notes": ["The gradients are for atoms at rest. Vzz is the tensor's principal value of largest size. A coupling is the size of eQVzz/h, for the isotope's tabulated quadrupole moment Q (Stone, IAEA, INDC(NDS)-0833, 2021). A site's number counts its element's sites in the structure's order.", "The gradients are those of the magnetic state, whose order, uneven filling of the orbitals or slight distortion can give a site a gradient or an asymmetry that the structure's symmetry forbids. Where it makes a site's atoms differ, the largest is given. An NQR line leaves out the hyperfine field of that order, which would split it.", "The remaining notes are on the crystal's structure and ground state.", "r²SCAN can give a metal moments that are too large, or that the real one lacks, and can choose the wrong order."], "caution": "The crystal's structure or ground state is in some doubt; see the notes after the results.", "values": {"sites": {"Ca1": {"Vzz_1e21_V_per_m2": -2.79, "asymmetry": 0.0, "isotope": "43Ca", "quadrupole_coupling_size_MHz": 2.76, "highest_NQR_line_MHz": 0.59}, "Ca2": {"Vzz_1e21_V_per_m2": -3.29, "asymmetry": 0.31, "isotope": "43Ca", "quadrupole_coupling_size_MHz": 3.25, "highest_NQR_line_MHz": 0.689}, "As": {"Vzz_1e21_V_per_m2": -2.07, "asymmetry": 0.39, "Vzz_axis": "at right angles to c (towards a neighbouring O)", "isotope": "75As", "quadrupole_coupling_size_MHz": 15.6, "highest_NQR_line_MHz": 7.99}, "O1": {"Vzz_1e21_V_per_m2": 21.2, "asymmetry": 0.0, "isotope": "17O", "quadrupole_coupling_size_MHz": 13.1, "highest_NQR_line_MHz": 3.93}, "O2": {"Vzz_1e21_V_per_m2": 12.3, "asymmetry": 0.02, "isotope": "17O", "quadrupole_coupling_size_MHz": 7.64, "highest_NQR_line_MHz": 2.29}, "O3": {"Vzz_1e21_V_per_m2": 11.4, "asymmetry": 0.02, "isotope": "17O", "quadrupole_coupling_size_MHz": 7.06, "highest_NQR_line_MHz": 2.12}, "O4": {"Vzz_1e21_V_per_m2": 11.8, "asymmetry": 0.1, "isotope": "17O", "quadrupole_coupling_size_MHz": 7.32, "highest_NQR_line_MHz": 2.19}}}, "structure": {"cell": {"a": 9.819, "c": 6.92}, "sites": [["Ca", "4f", "1/3", "2/3", 0.0029], ["Ca", "6h", 0.2518, 0.0109, 0.25], ["As", "6h", 0.4043, 0.3753, 0.25], ["O", "4e", 0, 0, 0.0949], ["O", "6h", 0.1651, 0.6648, 0.25], ["O", "6h", 0.5294, 0.1334, 0.25], ["O", "12i", 0.0901, 0.3445, 0.5562]], "relaxed_in": "r²SCAN", "starting_structure": "a calculated one from the Alexandria database"}, "ground_state": {"method": "r²SCAN", "program": "dft", "energy_above_hull_meV_per_atom": 0, "magnetic_order": "ferromagnetic", "kind_of_order_is_decided_in_this_method": false}, "notes_on_the_results": {"notes": ["By Löwdin's projections, As's p orbital along the axis of Vzz holds 0.67 electrons, and the two across it 0.68 each on average. These counts move charge from anions to cations, so they compare only between sites with like neighbours, and to about 0.03 electron. In our tests an imbalance of under 0.2 electron followed the gradient poorly.", "At Ca1, Ca2, O1, O2, O3 and O4, a coarser mesh of k-points may change the gradient by up to a quarter, or by 0.04 × 10²¹ V/m² where it is small.", "The remaining notes are on the crystal's structure and ground state.", "The magnetic order is undecided, since the lowest states are too close to rank with confidence.", "The crystal's O₂ or O₃ groups have unpaired electrons, which r²SCAN spreads into a band. The superoxides of K, Rb and Cs are really insulators (Kováčik et al., 2012, arXiv:1206.1423), and this crystal may well be one too."]}, "run_times": {"this_property": ["r²SCAN single point with electric field gradients, 2 runs (44 atoms, spin-polarised): 50 s (150 k-points) and 71 s (216 k-points) on 16 vCPUs (AMD EPYC).", "r²SCAN single point (44 atoms, 288 k-points, spin-polarised): 2.5 min on 16 vCPUs (AMD EPYC).", "Together these used 72 vCPU-minutes."]}}